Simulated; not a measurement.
{"formula": "Li7NbO6", "space_group": "R3", "property": "band gap under pressure", "method": {"name": "r²SCAN, from cells of slightly less and more volume with the shape and atoms relaxed, at 0 K", "program": "dft", "known_error": "In our tests of r²SCAN on nine mostly stiff crystals without moments, the gap's dE/d ln V was on average 1.0 eV from the measured one and its dE/dP 7 meV per GPa, though a soft crystal's error per GPa can be many times that."}, "notes": ["The remaining notes are on the crystal's structure and ground state.", "In a wide-gap oxide of Ti, V, Nb, Ta, Mo or W, the gap in r²SCAN is typically 0 to 15% below the measured edge of absorption, by our tests."], "structure": {"cell": {"a": 5.516, "c": 14.576}, "sites": [["Li", "3a", 0, 0, 0], ["Li", "9b", 0.0065, 0.3886, 0.4619], ["Li", "9b", 0.0151, 0.7278, 0.5645], ["Nb", "3a", 0, 0, 0.3477], ["O", "9b", 0.0486, 0.6771, 0.095], ["O", "9b", 0.0549, 0.3531, 0.932]], "relaxed_in": "r²SCAN", "starting_structure": "a calculated one from the Materials Project"}, "values": {"gap_slope_with_pressure_meV_per_GPa": 13.6, "gap_slope_with_log_volume_eV": -1.39, "least_direct_gap_slope_with_log_volume_eV": -2.23, "hydrostatic_bulk_modulus_GPa": 102}, "ground_state": {"method": "r²SCAN", "program": "dft", "energy_above_hull_meV_per_atom": 39, "band_gap_eV": 4.27, "magnetic_order": "none"}, "notes_on_the_results": {"notes": ["With 2% less and more volume (steps of 0.02 in ln V), and the shape and atoms relaxed, the pressure changes by +2.12 and −1.94 GPa, which is a bulk modulus of 102 GPa. Each 1% of volume changes a by 0.36% and c by 0.29%.", "The r²SCAN gap changes by +28 meV when squeezed and by −27 meV when stretched, so dE/d ln V is −1.39 eV and dE/dP is 13.6 meV per GPa.", "The least direct gap changes by +45 meV when squeezed and by −44 meV when stretched, so its dE/d ln V is −2.23 eV and its dE/dP is 21.9 meV per GPa."]}, "run_times": {"this_property": ["r²SCAN relaxation in a fixed cell, 5 runs (14 atoms, 7×7×7 k-mesh): from 6 s (1 step) to 14 s (6 steps) on 16 vCPUs (AMD EPYC), summing to 49 s.", "r²SCAN single point with band energies, 3 runs (14 atoms, bands at 54 k-points): from 9 s (98 k-points) to 10 s (4×4×4 k-mesh) on 4 vCPUs (AMD EPYC), summing to 29 s.", "Together these used 15 vCPU-minutes."]}}